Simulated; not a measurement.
{"formula": "Cs4Pa3UO12", "space_group": "Im-3m", "property": "orbital make-up of the electronic states", "method": {"name": "r²SCAN, with Löwdin's projections of the states", "program": "our DFT code", "known_error": "In our tests on 61 crystals, our DFT code and VASP agreed within 0.05 eV on a centre and 1 point on a share nine times in ten, but another choice of orbitals often changes a share by 10 to 60% of itself, and typically moves a centre by 0.1 eV, or by 0.3 for an early metal's d and 0.7 for a metal's p."}, "notes": ["Our DFT code projects the states on free atoms' orbitals, made orthogonal by Löwdin's method, and our own script averages over energy, so counts and shares are approximate.", "A shell's centre is the mean energy of the middle 80% of its filled states, over all its element's atoms, and its marks are the means around their 10% and 90% points. Its count includes its share of the bonds, so a formally empty shell has one too.", "What a shell has below the lowest energy that is counted, as in the 2s bands of N, O and F, is left out, so its count can be short.", "Energies are from the valence-band top, and states are counted down to −12 eV, or −17 for Cs 5p. A shell may have gaps between its marks, so its centre is a mean and needn't be a level. Weight in a distant band can pull a mark far out, and the centre too.", "In reality the 5f states of Pa and U are much changed by spin–orbit coupling and by correlation, which are left out, so their figures are only a rough guide.", "The shares of the highest filled and the lowest empty state are means over any states that are degenerate with them. Those within 0.3 eV can differ, since a flatter band nearby can outweigh that state.", "The rest of the states lies in shells that aren't named, such as most elements' outer s, or in no orbital, as between the atoms. Most metals' empty p shells aren't projected on, so their neighbours' counts and shares take in part of that weight.", "The empty d shell of Cs isn't projected on, so the other atoms' shares take in part of that weight.", "The d shells of Pa and U are wide enough to take in part of the neighbours' states, so their weight in the filled states can be too high.", "These states are calculated without spin–orbit coupling, which would split Cs 5p.", "The remaining notes are on the crystal's structure and ground state.", "Few compounds of Pa have been made, so a missing competing phase is likelier than usual.", "A partly filled 5f shell has several states in r²SCAN, and a calculation can end in one that is up to 0.1 eV per atom above the lowest, with another gap and another ranking of the magnetic orders.", "The ground state's moments on uranium are the spins alone, without the orbital moments that spin–orbit coupling brings. The real moments on uranium, and their order, may be quite different, or they may vanish.", "r²SCAN puts the filled 5f levels of uranium too high and the empty ones too low, so the real gap may be much wider than r²SCAN's, as it was by 1.5 to 2 eV in our tests of three dioxides.", "With spin–orbit coupling a gap in r²SCAN is usually too narrow, so it needn't be nearer the real one than the gap without.", "r²SCAN can choose the wrong magnetic order, or give one to a crystal that really has none."], "caution": "The crystal's structure or ground state is in some doubt; see the notes after the results.", "structure": {"cell": {"a": 8.838}, "sites": [["Cs", "8c", 0.25, 0.25, 0.25], ["Pa", "6b", 0, 0.5, 0.5], ["U", "2a", 0, 0, 0], ["O", "12d", 0.25, 0, 0.5], ["O", "12e", 0.2486, 0, 0]], "relaxed_in": "r²SCAN", "starting_structure": "a calculated one from the Alexandria database"}, "values": {"filled_shells": {"Cs 5p": {"electrons_per_atom": 5.9, "centre_eV": -7.64, "lower_mark_eV": -8.0, "upper_mark_eV": -5.3}, "Pa 6d": {"electrons_per_atom": 1.6, "centre_eV": -4.28, "lower_mark_eV": -7.5, "upper_mark_eV": -3.1}, "Pa 5f": {"electrons_per_atom": 1.5, "centre_eV": -3.01, "lower_mark_eV": -4.2, "upper_mark_eV": -2.1}, "U 6d": {"electrons_per_atom": 1.6, "centre_eV": -4.18, "lower_mark_eV": -7.3, "upper_mark_eV": -3.0}, "U 5f": {"electrons_per_atom": 2.6, "centre_eV": -1.82, "lower_mark_eV": -3.6, "upper_mark_eV": 0.0}, "O 2p": {"electrons_per_atom": 4.7, "centre_eV": -3.08, "lower_mark_eV": -4.7, "upper_mark_eV": -2.0}}, "shares_within_0.3_eV_of_the_valence_band_top_percent": {"U 5f": 99, "the rest": 1}, "shares_within_0.3_eV_of_the_conduction_band_bottom_percent": {"Pa 5f": 57, "U 5f": 38, "O 2p": 2, "Pa 6d": 1, "the rest": 2}, "shares_of_the_highest_filled_state_percent": {"U 5f": 99, "the rest": 1}, "shares_of_the_lowest_empty_state_percent": {"Pa 5f": 48, "U 5f": 45, "O 2p": 2, "the rest": 4}, "other_spins_edge_below_the_valence_band_top_eV": 1.38, "other_spins_edge_above_the_conduction_band_bottom_eV": 0.01, "top_and_bottom_have_opposite_spins": false}, "ground_state": {"method": "r²SCAN", "program": "our DFT code", "energy_above_hull_meV_per_atom": 4, "magnetic_order": "ferromagnetic", "kind_of_order_is_decided_in_this_method": false}, "notes_on_the_results": {"notes": ["The highest energy at which Cs 5p holds most of the states is −7.27 eV, and the next band begins 1.75 eV above that.", "The remaining notes are on the crystal's structure and ground state.", "The magnetic order is undecided, since the lowest states are too close to rank with confidence. The spins lie 7.7 Å or more apart and hardly couple, so they would be paramagnetic at all but the lowest temperatures."]}, "run_times": {"this_property": ["Our DFT code, r²SCAN single point with density of states (20 atoms, 4×4×4 k-mesh, 9×9×9 k-mesh for the density of states, spin-polarised): 42 s on 16 vCPUs (Intel Xeon)."]}}